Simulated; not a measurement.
{"formula": "Hf2RhIrAs2", "space_group": "Pm", "property": "point defect", "of": {"defect": "N on As's site", "site": ["As", "1b", 0.1244, 0.5, 0.8752]}, "method": {"name": "HSE06 supercell at one k-point, with the atoms held where r²SCAN left them after a search in PBEsol, and corrected for its size", "program": "VASP 6.6.1, with our DFT code for the band gap and the permittivities, our DFT code for the step to the valence-band top, and pydefect 0.10.1 for the correction", "known_error": "This sort of defect wasn't checked systematically, but donors' levels deeper than 0.1 eV were 0.3 eV from measured ones on average, and anion vacancies' 0.5 eV. Any check of this hybrid's levels against measurement, here or in the notes, used r²SCAN's step from the supercell's highest filled level to the valence-band top. None was repeated with the hybrid's own step, which is used here. That step is calculated in our DFT code, and is taken to be the same in VASP."}, "notes": ["An electron that might trap itself beside it wasn't sought. Only the nearest neighbours are listed, so longer bonds may be left out.", "The remaining notes are on the crystal's structure and ground state.", "The ground state's band edges weren't searched for again with spin–orbit coupling, so its gap with that may be too wide. The ground state's two gaps alone don't show whether spin–orbit coupling has inverted the bands."], "caution": "The crystal's structure or ground state is in some doubt; see the notes after the results.", "structure": {"cell": {"a": 7.436, "b": 4.293, "c": 14.236, "beta": 100.03}, "sites": [["Hf", "1a", 0, 0, 0], ["Hf", "1a", 0.2478, 0, 0.7499], ["Hf", "1a", 0.4981, 0, 0.5008], ["Hf", "1a", 0.7495, 0, 0.2484], ["Hf", "1b", 0.0023, 0.5, 0.5011], ["Hf", "1b", 0.2491, 0.5, 0.2484], ["Hf", "1b", 0.5, 0.5, 0.0011], ["Hf", "1b", 0.7522, 0.5, 0.7512], ["Rh", "1a", 0.1869, 0, 0.5631], ["Rh", "1a", 0.6876, 0, 0.0611], ["Rh", "1a", 0.9374, 0, 0.8135], ["Rh", "1b", 0.1862, 0.5, 0.0614], ["Ir", "1a", 0.4377, 0, 0.3128], ["Ir", "1b", 0.438, 0.5, 0.8132], ["Ir", "1b", 0.6882, 0.5, 0.5628], ["Ir", "1b", 0.9372, 0.5, 0.3131], ["As", "1a", 0.125, 0, 0.3754], ["As", "1a", 0.3744, 0, 0.124], ["As", "1a", 0.6254, 0, 0.8753], ["As", "1a", 0.8756, 0, 0.6258], ["As", "1b", 0.1244, 0.5, 0.8752], ["As", "1b", 0.3746, 0.5, 0.6255], ["As", "1b", 0.6249, 0.5, 0.3752], ["As", "1b", 0.8745, 0.5, 0.1241]], "relaxed_in": "r²SCAN", "starting_structure": "a calculated one from the Open Quantum Materials Database"}, "values": {"host_band_gap_eV": 0.56, "stable_charges": [0, -1], "transition_levels": [{"charges": "0/-1", "above_valence_band_eV": 0.16, "below_conduction_band_eV": 0.41}]}, "ground_state": {"method": "r²SCAN", "program": "our DFT code", "energy_above_hull_meV_per_atom": 0, "magnetic_order": "none"}, "notes_on_the_results": {"notes": ["Charges from +2 to −2 were calculated, in a supercell of 96 atoms whose images lie 11.4 Å apart. There, at one mean-value k-point, away from Γ, VASP relaxed 16 defect structures with PBEsol, and then, with r²SCAN, the best at each charge that the defect held. A relaxation stops, often at its first step in the second functional, once it is predicted to gain under 4 meV more in the first or 8 meV in the second, and that gain is counted. One that runs out of steps may have up to 50 meV left. The size correction (after Kumagai and Oba) uses a static permittivity of 20, from our DFT code's perturbation theory with r²SCAN. That functional gives this crystal a direct gap of only 0.24 eV, so the permittivity is a rough one, from a coarse k-mesh that avoids the points of high symmetry. Of three sites it is on the one that is lowest at a charge of 0, by 0.07 and 0.27 eV in PBEsol. Its other charges were started only there, and on another site its levels may differ. Of the eight sites that As has, only three were calculated.", "VASP then ran HSE06 on three of the defect's structures and on the perfect cell, with the atoms held. Those are the states that were stable in r²SCAN or might become so, and the hybrid hasn't tested any other charge. The valence-band top is the perfect cell's highest level, moved by HSE06's own step from its k-point to the true top, and the gap of 0.6 eV is HSE06's by our DFT code. These values leave out spin–orbit coupling, which narrows the ground state's gap by 0.08 eV. The step from the perfect cell's highest filled level to the valence-band top is 0.19 eV, by two HSE06 runs in our DFT code on r²SCAN's structures: the perfect supercell at its one k-point, and the crystal's own cell on a k-mesh. Having only one k-point shifts that level, usually downwards through the exact exchange, and counting the step from it cancels that error.", "As the Fermi level rises through the gap, the defect's charge goes from 0 to −1. (0/−1) lies 0.16 eV above the valence-band top and 0.41 eV below the conduction-band bottom. No positive state was found to be stable in the gap.", "Counting from the valence-band top, the study from r²SCAN's energies, in the same gap, has (0/−1) at 0.21 eV.", "At a charge of 0, it has 3 Rh at 2.59 to 2.65 Å, 1 Ir at 2.71 Å and 6 Hf at 2.90 to 3.02 Å, where As had 3 Rh at 2.62 Å, 1 Ir at 2.63 Å and 6 Hf at 3.01 to 3.04 Å. At a charge of −1, with one unpaired electron and 75% of the atoms' spin on four Hf, one N and one Rh, it has 3 Hf at 2.24 to 2.30 Å, 2 Rh at 2.53 to 2.64 Å and 1 Ir at 2.76 Å, where As had 3 Rh at 2.62 Å, 1 Ir at 2.63 Å and 6 Hf at 3.01 to 3.04 Å (of which 3 Hf are now 3.93 to 4.00 Å away and 1 Rh is now 4.01 Å away), and lies 1.3 Å off the site.", "The remaining notes are on the crystal's structure and ground state.", "In r²SCAN, a gap as narrow as this crystal's is often half the real one, or less."]}, "run_times": {"this_property": ["Our DFT code, r²SCAN single point (24 atoms, 24 k-points): 35 s on 4 vCPUs (AMD EPYC).", "Our DFT code, HSE06 single point with band energies, 2 runs (24 atoms, 40 k-points): 13 min (bands at 5 k-points) and 13 min (bands at 2 k-points) on 32 vCPUs (AMD EPYC).", "Our DFT code, r²SCAN single point with band energies (24 atoms, 40 k-points, bands at 4 k-points): 55 s on 4 vCPUs (AMD EPYC).", "Our DFT code, r²SCAN DFPT permittivity and Born charges with their ground state (24 atoms, 18 k-points): 15 min on 16 vCPUs (AMD EPYC).", "Our DFT code, r²SCAN DFPT Γ-point phonons with their ground state (24 atoms, 18 k-points): 3.0 h on 16 vCPUs (AMD EPYC).", "pydefect, finite-size charge corrections, 16 runs: 2 to 3 s each on 4 vCPUs (AMD EPYC), summing to 46 s.", "Our DFT code, HSE06 single point of the perfect supercell for the step to the valence-band top (96 atoms, 1 k-point): 88 s on 16 vCPUs (Intel Xeon).", "Our DFT code, HSE06 single point with band edges for the step to the valence-band top (24 atoms, 48 k-points): 3.8 min on 16 vCPUs (Intel Xeon).", "Its runs, timed or not, include those on the perfect crystal, and the semilocal search for the defect's structures."]}}